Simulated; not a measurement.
{"formula": "NiRhPdSn", "space_group": "I-4m2", "property": "magnetic ordering temperature, exchange couplings and magnons", "method": {"name": "r²SCAN linear response, with a classical Monte Carlo", "program": "The DFT code and UppASD 6.0.2"}, "notes": ["The spins are turned slightly, with all the electrons free to relax, and the energy is mapped on E = −Σ J e·e over pairs of unit vectors, so a positive J favours parallel spins.", "The model leaves out anisotropy, which can hold a collinear order against a small gain.", "The Curie–Weiss temperature is much rougher than an ordering temperature, and can have the wrong sign where couplings compete.", "A coupling's neighbours are the number of such pairs that an atom of its first site has, on average.", "The values leave out spin–orbit coupling.", "The remaining notes are on the crystal's structure and ground state.", "r²SCAN can give a metal moments that are too large, or that the real one lacks, and can choose the wrong order."], "caution": "Some of these results are doubtful; see the notes after them.", "structure": {"cell": {"a": 4.076, "c": 7.103}, "sites": [["Ni", "2a", 0, 0, 0], ["Rh", "2c", 0, 0.5, 0.25], ["Pd", "2d", 0, 0.5, 0.75], ["Sn", "2b", 0, 0, 0.5]], "relaxed_in": "r²SCAN", "starting_structure": "a calculated one from the Alexandria database"}, "values": {"neel_temperature_K": null, "mean_field_temperature_K": null, "curie_weiss_temperature_K": 49, "model_keeps_the_order": false, "magnon_bandwidth_meV": null, "mean_spins_with_what_they_induce_μB": {"Ni": 1.01}, "chief_couplings": [{"pair": "Ni–Ni", "distance_Å": 4.08, "neighbours": 2, "spins": "opposed", "J_meV": -8.2}, {"pair": "Ni–Ni", "distance_Å": 4.08, "neighbours": 2, "spins": "parallel", "J_meV": -1.8}, {"pair": "Ni–Ni", "distance_Å": 4.57, "neighbours": 4, "spins": "parallel", "J_meV": 10.2}, {"pair": "Ni–Ni", "distance_Å": 4.57, "neighbours": 4, "spins": "opposed", "J_meV": 3.3}, {"pair": "Ni–Ni", "distance_Å": 5.76, "neighbours": 4, "spins": "opposed", "J_meV": -2.4}, {"pair": "Ni–Ni", "distance_Å": 7.36, "neighbours": 16, "spins": "half opposed", "J_meV": {"from": -0.6, "to": 0.8}}, {"pair": "Ni–Ni", "distance_Å": 8.19, "neighbours": 4, "spins": "parallel", "J_meV": -0.7}, {"pair": "Ni–Ni", "distance_Å": 8.19, "neighbours": 4, "spins": "opposed", "J_meV": -0.4}, {"pair": "Ni–Ni", "distance_Å": 9.15, "neighbours": 4, "spins": "parallel", "J_meV": -1.1}, {"pair": "Ni–Ni", "distance_Å": 9.15, "neighbours": 4, "spins": "parallel", "J_meV": -0.4}]}, "ground_state": {"method": "r²SCAN", "program": "dft", "energy_above_hull_meV_per_atom": 55, "magnetic_order": "antiferromagnetic", "kind_of_order_is_decided_in_this_method": false}, "notes_on_the_results": {"notes": ["In this calculation it is a metal. The moment on Rh (0.17 μB) counts as induced, and not as a spin. Induced moments are by Hirshfeld's partitioning.", "All of one atom's couplings add up to: Ni +43.6 meV. In such a sum each counts as positive where it favours this order. The model fades them out between 12 and 24 Å, and each sum is of the faded ones, though the chief couplings are given whole. Pairs that the crystal's symmetry relates have different couplings in this order, which no Heisenberg model on a rigid lattice would give. One cause may be that the order strains the cell, so that the pairs' lengths differ from those listed by up to 0.02 Å. The couplings are therefore averaged, and then add up to: Ni +4.89 meV. In the model, parallel spins lie 3.9 meV per spin below this order, with the structure held.", "Cooled in UppASD, the model ends in a spiral or canted state, 14 meV per spin below this order. That gain is 85.2% of the cooled state's energy. In that state the Ni–Ni pairs at 4.57 Å that are opposed in this order have a mean cosine of +0.50, and the Ni–Ni pairs at 4.57 Å that are parallel in this order have a mean cosine of +0.50. That is for the averaged couplings. With those that were calculated, a small turn lowers this order's energy markedly, so a canted state or another order may lie lower.", "In a classical Monte Carlo (UppASD) the cooled state orders at 79 K, against 128 K in mean field. Since that state isn't the collinear order that was calculated, neither of its temperatures is given as a value. Couplings from small turns may not hold so far from the calculated order, so they suggest only that turning some spins would lower it. Moments this small change their size as they turn, which the model leaves out, so the temperatures may be wrong by a factor of two or more.", "The response is on a k-mesh of 864 points, with a smearing of 0.1 eV.", "A metal's distant couplings converge slowly. In our test on 142 metals of up to 16 atoms, by the force theorem, a k-mesh 1.5 times as fine, with the couplings faded out by 36 Å, changed the mean-field temperature by a median 1%. It changed those stiffnesses and magnon speeds that we would give as values by a median 3%, and one in ten by over 14%, and it reversed the order's stability against small turns in 9 of the metals.", "The remaining notes are on the crystal's structure and ground state.", "The magnetic order is undecided, since the lowest states are too close to rank with confidence.", "In its magnetic order, a distortion strains the crystal by up to 0.3% and shifts atoms by up to 0.02 Å, which is averaged out in the structure that is given."]}, "run_times": {"this_property": ["r²SCAN single point (8 atoms, 128 k-points, spin-polarised, light settings): 12 s on 4 vCPUs (AMD EPYC).", "r²SCAN single point with exchange couplings (8 atoms, 864 k-points, spin-polarised): 8.8 min on 16 vCPUs (Intel Xeon).", "UppASD, classical Heisenberg Monte Carlo temperature scan with the model's ground state (2 spins and 986 couplings per cell, supercells of some thousands of spins): 15 min on 2 vCPUs (AMD EPYC).", "Together these used 2.9 vCPU-hours."]}}